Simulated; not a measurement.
{"formula": "La3Ag7Si4", "space_group": "C2/m", "property": "band gap", "method": {"name": "HSE06, without phonons or spin–orbit coupling", "program": "dft", "known_error": "In our tests HSE06 closed several narrow gaps, of up to 0.3 eV, and an optical one of 0.75 eV. A zero can also be false where the real crystal has a lower symmetry."}, "structure": {"cell": {"a": 16.518, "b": 4.435, "c": 9.682, "beta": 125.69}, "sites": [["La", "2a", 0, 0, 0], ["La", "4i", 0.3033, 0, 0.2975], ["Ag", "2c", 0, 0, 0.5], ["Ag", "4i", 0.1564, 0, 0.418], ["Ag", "4i", 0.3303, 0, 0.9813], ["Ag", "4i", 0.4911, 0, 0.6981], ["Si", "4i", 0.1215, 0, 0.8342], ["Si", "4i", 0.3414, 0, 0.7232]], "relaxed_in": "r²SCAN", "starting_structure": "a calculated one from the Alexandria database"}, "values": {"band_gap_eV": 0.0}, "ground_state": {"method": "r²SCAN", "program": "dft", "energy_above_hull_meV_per_atom": 85, "band_gap_eV": 0.0, "magnetic_order": "none"}, "run_times": {"this_property": ["HSE06 single point with band energies (14 atoms, 72 k-points, bands at 10 k-points): 56 s on 16 vCPUs (AMD EPYC)."]}}